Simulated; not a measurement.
{"formula": "WFe2Rh5", "space_group": "I4/mmm", "property": "magnetic ground state among collinear orders", "method": {"name": "r²SCAN", "program": "dft", "known_error": "On metals of V to Ni other than oxides and halides in our tests, it told rightly whether a magnet has a net moment or is an antiferromagnet in 82 of 96, made strong magnets' net moments 14% too large on average, and gave moments to 13 of 22 that have no magnetic order. Its competing phases and elements may have used any of our builds. Put on one zero, their energies agreed within 0.13 meV per atom in nine of ten, but about one magnetic run in fifty ended in another state."}, "notes": ["The moments are spins alone, and a site's is that within a sphere whose radius is about 0.4 of its atom's shortest bond.", "A label such as Rh1 counts that element's sites, in the structure's order.", "The values with spin–orbit coupling rest on a further run, with no atom moved and the spins started along c. All the others leave it out.", "r²SCAN puts the magnetic metals Cr, Fe and Co too low in energy beside many of their compounds, so one that has been made can seem unstable, most of all where that element is among its competing phases.", "Plain r²SCAN's moments in the antiferromagnetic metals that we tested were about right where the measured ones are large, but 1 to 2 μB too high where those are about 2 μB or less. Plain r²SCAN also gives moments, small or large, to many metals that have no magnetic order."], "caution": "Some of these results are doubtful; see the notes after them.", "values": {"magnetic_order": "antiferromagnetic", "kind_of_order_is_decided_in_this_method": true, "net_moment_μB_per_formula_unit": 0.0, "site_moments_μB": {"W": [0.14, -0.14], "Fe": [3.26, -3.26], "Rh1": [0.33, -0.33], "Rh2": [0.03, -0.03]}, "with_spin_orbit": {"sizes_of_spin_moments_μB": {"Fe": 3.26, "Rh": {"from": 0.03, "to": 0.32}}}, "without_it_on_the_same_k_points": {"sizes_of_spin_moments_μB": {"Fe": 3.26, "Rh": {"from": 0.03, "to": 0.32}}}, "list_of_orders": [{"order": "spins opposed in all of the Fe–Fe pairs at 2.73 Å, none at 3.87 Å and all at 7.30 Å", "energy_meV_per_magnetic_atom": -21}, {"order": "the ground state's order (spins opposed in all of the Fe–Fe pairs at 2.73 Å, none at 3.87 Å and none at 7.30 Å)", "energy_meV_per_magnetic_atom": -17.9}, {"order": "spins opposed in none of the Fe–Fe pairs at 2.73 Å, none at 3.87 Å and all at 7.30 Å", "energy_meV_per_magnetic_atom": -7.7}, {"order": "parallel spins", "energy_meV_per_magnetic_atom": 0}]}, "structure": {"cell": {"a": 3.882, "c": 14.46}, "sites": [["W", "2a", 0, 0, 0], ["Fe", "4e", 0, 0, 0.253], ["Rh", "2b", 0, 0, 0.5], ["Rh", "8g", 0, 0.5, 0.1291]], "relaxed_in": "r²SCAN", "starting_structure": "a calculated one from the Alexandria database"}, "ground_state": {"method": "r²SCAN", "program": "dft", "energy_above_hull_meV_per_atom": 70}, "notes_on_the_results": {"notes": ["By their coarse meshes of k-points, the list's energies can be several meV off.", "Spins are opposed in all of the Fe–Fe pairs at 2.75 Å and in none at 3.88 Å. The spins form alternating (100) layers, 1.9 Å apart.", "This is the lowest state found from ten collinear starts. The list's distances and energies, per Fe, are from rougher runs with fewer k-points, on the structure relaxed from parallel spins. With the two compared states relaxed and with the full k-points, this state lies 44 meV per Fe below parallel spins. The order that is lowest in the list ends 1.0 meV per Fe above this one. The list leaves out further states, from +17.8 up.", "This order ends lower than in the list, after a relaxation that strains the crystal by up to 1.3%."]}}